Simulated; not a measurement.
{"formula": "PuMgRuRh", "space_group": "F-43m", "property": "Mössbauer parameters", "of": {"nucleus": "99Ru"}, "method": {"name": "r²SCAN", "program": "dft", "known_error": "In our tests its isomer shifts missed 11 measured ones by 0.06 mm/s on average, of a range of 1.9."}, "notes": ["The parameters are for atoms at rest. Velocities are for the γ ray of 89.4 keV.", "The hyperfine field rests on the calculated magnetic order, leaves out its orbital and dipolar parts, which can be as large, and isn't given as a value. In our tests on two oxides, with parallel spins, it was 0.9 and 2.9 times the measured one.", "The isomer shift is against Ru metal, from the density at the nucleus by a straight line that is fitted to the measured shifts of 11 sites. Four of those are complex ions, which we calculated in salts of our own choice.", "The values leave out spin–orbit coupling.", "The remaining notes are on the crystal's structure and ground state.", "A partly filled 5f shell has several states in r²SCAN, and a calculation can end in one that is up to 0.1 eV per atom above the lowest, with another gap and another ranking of the magnetic orders. In our tests, r²SCAN's volumes for metals with moments on plutonium ran from 6% too small to 10% too large.", "The ground state's moments on plutonium are the spins alone, without the orbital moments that spin–orbit coupling brings. The real moments on plutonium, and their order, may be quite different, and in many such metals they vanish.", "DFT can miss strong correlation in the 5f bands of plutonium, so the real states at the Fermi level may be quite different.", "r²SCAN can give a metal moments that are too large, or that the real one lacks, and can choose the wrong order."], "values": {"sites": {"Ru": {"isomer_shift_mm_per_s": -0.41, "quadrupole_coupling_mm_per_s": 0, "contact_hyperfine_field_T": null}}}, "structure": {"cell": {"a": 6.507}, "sites": [["Pu", "4a", 0, 0, 0], ["Mg", "4b", 0.5, 0.5, 0.5], ["Ru", "4c", 0.25, 0.25, 0.25], ["Rh", "4d", 0.75, 0.75, 0.75]], "relaxed_in": "r²SCAN", "starting_structure": "a calculated one from the Alexandria database"}, "ground_state": {"method": "r²SCAN", "program": "dft", "energy_above_hull_meV_per_atom": 49, "magnetic_order": "ferromagnetic"}, "notes_on_the_results": {"notes": ["At Ru the calculation gives a contact hyperfine field of +22.7 T, counted as positive along the crystal's net spin moment.", "By Löwdin's projections, Ru's d orbitals hold 7.58 electrons. These counts move charge from anions to cations, so they compare only between sites with like neighbours, and to about 0.03 electron."]}, "run_times": {"this_property": ["r²SCAN single point with electric field gradients (4 atoms, 24×24×24 k-mesh, spin-polarised): 71 s on 16 vCPUs (Intel Xeon).", "r²SCAN single point with electric field gradients (4 atoms, 18×18×18 k-mesh, spin-polarised): 2.9 min on 4 vCPUs (Intel Xeon).", "r²SCAN single point (4 atoms, 15×15×15 k-mesh, spin-polarised): 2.0 min on 4 vCPUs (Intel Xeon).", "Together these used 38 vCPU-minutes."]}}